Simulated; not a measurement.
{"formula": "La2O3", "space_group": "Ia-3", "property": "a dopant's or impurity's charge states, levels and formation energy", "of": {"defect": "interstitial Mo"}, "series": ["Guests between the atoms in La2O3 (Ia-3)", "Mo between the atoms in different crystals"], "results": {"r²SCAN": {"method": {"name": "r²SCAN supercell at one k-point, searched from several starting structures in PBEsol, corrected for its size, and set against HSE06's band edges, with the energies of the states that are stable or nearly so from a larger supercell of 160 atoms", "program": "VASP 6.6.1 for the supercells and the alignment of the band edges, and our DFT code for the host's permittivities, gap in HSE06 and competing phases, with our own scripts for the search, the relaxations and the size correction", "known_error": "As it's run here, against 10 measured levels of interstitials (all in Si or Ge), this method was 0.08 eV off on average, or 7% of the gap (18% at worst), where guessing mid-gap is 27% off. Any that it didn't find in the gap (2) count as at its edge. That passed our mark. As it's run here, against 33 measured levels of 4d and 5d metals on a site (21 in Si or Ge), this method was 0.18 eV off on average, or 14% of the gap (35% at worst), and mostly too high, where guessing mid-gap is 26% off. Any that it didn't find in the gap (5) count as at its edge. That passed our mark. The tests of the method as it's run here weren't blind: the calculation, and our rules for which values count, were refined after results on those cases had been seen, though nothing was fitted to them. Formation energies were checked only for 8 interstitial 3d metals in Si, and were 0.43 eV (16%) from measured ones on average, and mostly too low.", "formation_energies": "They are VASP's, all lowered by 0.11 eV, which is our DFT code's difference from it on single points at a charge of +3, each with its own elements. That is because VASP's PAW files here are lighter."}, "values": {"host_band_gap_in_HSE06_eV": 4.92, "stable_charges": [6, 5, 4, 3, 2, 1, 0], "further_charges_may_be_stable": true, "transition_levels": [{"charges": "+6/+5", "above_valence_band_eV": 1.25, "below_conduction_band_eV": 3.68}, {"charges": "+5/+4", "above_valence_band_eV": 1.75, "below_conduction_band_eV": 3.18}, {"charges": "+4/+3", "above_valence_band_eV": 2.02, "below_conduction_band_eV": 2.9}, {"charges": "+3/+2", "above_valence_band_eV": 3.07, "below_conduction_band_eV": 1.85}, {"charges": "+2/+1", "above_valence_band_eV": 3.12, "below_conduction_band_eV": 1.81}, {"charges": "+1/0", "above_valence_band_eV": 3.72, "below_conduction_band_eV": 1.21}], "formation_energy_with_fermi_level_at_valence_band_top_eV": {"+6": -10.64, "+5": -9.39, "+4": -7.64, "+3": -5.62, "+2": -2.54, "+1": 0.57, "0": 4.29}, "formation_energy_with_fermi_level_in_mid_gap_eV": 1.77, "growth_for_these_energies": {"favours_the_defect": "most", "chemical_potentials_from_elements_at_0_K_eV": {"Mo": 0.0}, "in_equilibrium_with": ["elemental Mo"]}, "unpaired_electrons": {"+6": 0, "+5": 1, "+4": 2, "+3": 3, "+2": 2, "+1": 1, "0": 0}, "capture_of_a_carrier": {"charge_before": 4, "captures": "electron", "zero_phonon_line_eV": 2.9, "relaxation_energy_eV": 1.9, "mean_phonon_energy_meV": null, "huang_rhys_factor": null, "classical_barrier_to_nonradiative_capture_eV": null, "emission_peak_if_radiative_eV": 1.0, "emission_width_at_300_K_eV": null}}, "bader_charges": {"method": "Bader's partition of r²SCAN's density in our DFT code, on VASP's structures and spins, in units of e. They are usually much smaller than formal charges.", "by_the_cell's_charge": {"+6": {"guest": 2.78, "nearest_neighbours": [{"element": "O", "count": 6, "mean_charge": -1.22, "in_the_perfect_crystal": -1.4}]}, "+5": {"guest": 2.41, "nearest_neighbours": [{"element": "O", "count": 4, "mean_charge": -1.2, "in_the_perfect_crystal": -1.4}]}, "+4": {"guest": 2.1, "nearest_neighbours": [{"element": "O", "count": 6, "mean_charge": -1.3, "in_the_perfect_crystal": -1.4}]}, "+3": {"guest": 1.78, "nearest_neighbours": [{"element": "O", "count": 6, "mean_charge": -1.35, "in_the_perfect_crystal": -1.4}]}, "+2": {"guest": 1.39, "nearest_neighbours": [{"element": "O", "count": 6, "mean_charge": -1.36, "in_the_perfect_crystal": -1.4}]}, "+1": {"guest": 1.01, "nearest_neighbours": [{"element": "O", "count": 6, "mean_charge": -1.36, "in_the_perfect_crystal": -1.4}]}, "0": {"guest": 0.6, "nearest_neighbours": [{"element": "O", "count": 6, "mean_charge": -1.37, "in_the_perfect_crystal": -1.4}]}}}, "second_code": {"method": "Our DFT code repeated the stable states in r²SCAN as single points on VASP's structures and spins, with its own PAW files and its own energies of the elements. It then searched each for a lower electronic state, with the spin free and the atoms held. The structures, the band edges, any change in a larger supercell and any hydrogen-like estimate are taken from the first calculation, so those aren't checked.", "levels_above_valence_band": {"(+6/+5)": {"VASP_eV": 1.25, "dft_eV": 1.26, "difference_as_percent_of_the_gap": 0.3}, "(+5/+4)": {"VASP_eV": 1.75, "dft_eV": 1.76, "difference_as_percent_of_the_gap": 0.3}, "(+4/+3)": {"VASP_eV": 2.02, "dft_eV": 2.03, "difference_as_percent_of_the_gap": 0.1}, "(+3/+2)": {"VASP_eV": 3.07, "dft_eV": 3.09, "difference_as_percent_of_the_gap": 0.3}, "(+2/+1)": {"VASP_eV": 3.12, "dft_eV": 3.14, "difference_as_percent_of_the_gap": 0.5}, "(+1/0)": {"VASP_eV": 3.72, "dft_eV": 3.73, "difference_as_percent_of_the_gap": 0.3}}, "formation_energy_from_the_elements_in_mid_gap": {"VASP_eV": 1.88, "dft_eV": 1.77, "difference_as_percent": -5.6}, "search_by_charge": {"+6": "It found no state more than 0.05 eV lower.", "+5": "It found no state more than 0.05 eV lower.", "+4": "It found no state more than 0.05 eV lower.", "+3": "It found no state more than 0.05 eV lower.", "+2": "It found no state more than 0.05 eV lower.", "+1": "It found no state more than 0.05 eV lower.", "0": "It found no state more than 0.05 eV lower."}}, "g0w0": {"method": "Our DFT code ran G₀W₀ from r²SCAN, without spin–orbit coupling, on the host's own cell, with a k-mesh of 2×2×2, and on the defect's closed shells, with the supercell's 80 sites and one k-point. A closed shell's quasiparticle gives the level with the atoms held, and our own code corrects that for the cell's size, taking its charge as a point. VASP's energy of the relaxation that follows is added where an electron leaves, and subtracted where one arrives. A level that takes several electrons at once is the mean of its steps. These levels weren't converged in the cell's size or checked against measurements, and a d or f level can depend strongly on the functional from which G₀W₀ starts.", "host's_gap_eV": 5.26, "levels": {"(+6/+5)": {"r²SCAN's_level_as_percent_of_HSE06's_gap": 25, "G₀W₀'s_level_above_its_valence_band_eV": 1.28, "as_percent_of_its_gap": 24, "steps": [{"from_charge": 6, "to_charge": 5, "G₀W₀'s_level_with_the_atoms_held_eV": 2.55, "r²SCAN's_relaxation_energy_eV": 0.99, "change_in_a_larger_supercell_eV": -0.28}]}, "(+1/0)": {"r²SCAN's_level_as_percent_of_HSE06's_gap": 76, "G₀W₀'s_level_above_its_valence_band_eV": 3.92, "as_percent_of_its_gap": 74, "steps": [{"from_charge": 0, "to_charge": 1, "G₀W₀'s_level_with_the_atoms_held_eV": 3.13, "r²SCAN's_relaxation_energy_eV": 0.78, "change_in_a_larger_supercell_eV": 0.01}]}}}}, "HSE06": {"method": {"name": "HSE06 supercell at one k-point, with the atoms relaxed from where r²SCAN left them after a search in PBEsol, and corrected for its size, with r²SCAN's changes of energy in a larger supercell of 160 atoms", "program": "Our DFT code, after the semilocal runs in VASP 6.6.1, with our own scripts for the search, the relaxations and the size correction", "known_error": "As it's run here, against 9 measured levels of interstitials (all in Si or Ge), this method was 0.13 eV off on average, or 12% of the gap (28% at worst), where guessing mid-gap is 26% off. Any that it didn't find in the gap (2) count as at its edge. That missed our pass mark, since it lacked over a fifth of the levels. It gave no value for 1 more. As it's run here, against 33 measured levels of 4d and 5d metals on a site (21 in Si or Ge), this method was 0.12 eV off on average, or 10% of the gap (32% at worst), and mostly too high, where guessing mid-gap is 26% off. Any that it didn't find in the gap (6) count as at its edge. That passed our mark. The tests of the method as it's run here weren't blind: the calculation, and our rules for which values count, were refined after results on those cases had been seen, though nothing was fitted to them."}, "values": {"host_band_gap_eV": 4.94, "stable_charges": [6, 5, 4, 3, 2, 1, 0], "further_charges_may_be_stable": true, "transition_levels": [{"charges": "+6/+5", "above_valence_band_eV": 1.13, "below_conduction_band_eV": 3.82}, {"charges": "+5/+4", "above_valence_band_eV": 1.8, "below_conduction_band_eV": 3.14}, {"charges": "+4/+3", "above_valence_band_eV": 2.01, "below_conduction_band_eV": 2.94}, {"charges": "+3/+2", "above_valence_band_eV": 3.15, "below_conduction_band_eV": 1.79}, {"charges": "+2/+1", "above_valence_band_eV": 3.24, "below_conduction_band_eV": 1.7}, {"charges": "+1/0", "above_valence_band_eV": 3.9, "below_conduction_band_eV": 1.04}], "capture_of_a_carrier": {"charge_before": 4, "captures": "electron", "zero_phonon_line_eV": 2.94, "relaxation_energy_eV": 2.11, "mean_phonon_energy_meV": null, "huang_rhys_factor": null, "classical_barrier_to_nonradiative_capture_eV": null, "emission_peak_if_radiative_eV": null, "emission_width_at_300_K_eV": null}}}, "DD-RSH-CAM": {"method": {"name": "DD-RSH-CAM supercell at one k-point, with the atoms relaxed from where r²SCAN left them after a search in PBEsol, and corrected for its size, with r²SCAN's changes of energy in a larger supercell of 160 atoms", "program": "Our DFT code, after the semilocal runs in VASP 6.6.1, with our own scripts for the search, the relaxations and the size correction", "known_error": "As it's run here, against 9 measured levels of interstitials (all in Si or Ge), this method was 0.23 eV off on average, or 20% of the gap (54% at worst), and mostly too high, where guessing mid-gap is 26% off. Any that it didn't find in the gap (2) count as at its edge. That missed our pass mark, since it lacked over a fifth of the levels. It gave no value for 1 more. As it's run here, against 31 measured levels of 4d and 5d metals on a site (21 in Si or Ge), this method was 0.17 eV off on average, or 13% of the gap (32% at worst), and mostly too high, where guessing mid-gap is 25% off. Any that it didn't find in the gap (6) count as at its edge. That passed our mark. It gave no value for 2 more. The tests of the method as it's run here weren't blind: the calculation, and our rules for which values count, were refined after results on those cases had been seen, though nothing was fitted to them."}, "values": {"host_band_gap_eV": 6.22, "stable_charges": [6, 5, 4, 3, 2, 1, 0], "further_charges_may_be_stable": true, "transition_levels": [{"charges": "+6/+5", "above_valence_band_eV": 1.88, "below_conduction_band_eV": 4.34}, {"charges": "+5/+4", "above_valence_band_eV": 2.58, "below_conduction_band_eV": 3.64}, {"charges": "+4/+3", "above_valence_band_eV": 2.76, "below_conduction_band_eV": 3.46}, {"charges": "+3/+2", "above_valence_band_eV": 4.28, "below_conduction_band_eV": 1.93}, {"charges": "+2/+1", "above_valence_band_eV": 4.33, "below_conduction_band_eV": 1.89}, {"charges": "+1/0", "above_valence_band_eV": 4.98, "below_conduction_band_eV": 1.24}], "capture_of_a_carrier": {"charge_before": 4, "captures": "electron", "zero_phonon_line_eV": 3.46, "relaxation_energy_eV": 2.35, "mean_phonon_energy_meV": null, "huang_rhys_factor": null, "classical_barrier_to_nonradiative_capture_eV": null, "emission_peak_if_radiative_eV": 1.11, "emission_width_at_300_K_eV": null}}}}, "agreement": "The functionals r²SCAN, HSE06 and DD-RSH-CAM agree that this defect can turn positive (a donor level), and that it is stable at a charge of +6, +5, +4, +3, +2, +1 and 0. A level counts here however deep it is, and needn't dope the crystal. Further charges may be stable in each. Of the levels that can be compared, (+6/+5) differs most: r²SCAN, HSE06 and DD-RSH-CAM put it 25%, 23% and 30% of the way up their gaps, and differ by 7% of the gap. These results aren't independent: the hybrids start from r²SCAN's structures and spins, or from each other's, and try no other charge, and r²SCAN takes HSE06's band edges.", "formation_energy_from_the_elements_in_mid_gap": {"about": "The guest comes from its element at 0 K, and any atom that it replaces returns to its own, so no compound limits their chemical potentials. The Fermi level is in the middle of HSE06's gap, and each method has its own lowest charge there. The elements have r²SCAN's structures and magnetic orders in each method, but for weak moments and moves worth under 0.05 eV, and any change that r²SCAN found in a larger supercell is added in each. Unless it's noted otherwise, the r²SCAN and rev-vdW-DF2 values are VASP's, shifted by our DFT code's difference from it on single points in r²SCAN. The HSE06 value comes from the same code and supercells as its levels, with no dispersion forces. The rev-vdW-DF2 value comes from single points in VASP on r²SCAN's structures and spins, at each charge within 0.5 eV of the lowest in r²SCAN. HSE06's and rev-vdW-DF2's formation energies haven't been checked against measurements. HSE06's value rests on elemental Mo, and a hybrid is poorly suited to a metal with partly filled d bands.", "r²SCAN": {"program": "VASP, shifted towards our DFT code", "charge": 3, "energy_eV": 1.77}, "HSE06": {"program": "our DFT code", "charge": 3, "energy_eV": 1.52, "by_charge_with_fermi_level_at_valence_band_top_eV": {"+6": -10.84, "+5": -9.71, "+4": -7.91, "+3": -5.9, "+2": -2.75, "+1": 0.49, "0": 4.4}}, "rev-vdW-DF2": {"program": "VASP, shifted towards our DFT code", "charge": 3, "energy_eV": 2.58}, "agreement": {"on_the_sign": "they agree", "spread_eV": 1.06, "spread_as_percent_of_the_mean_size": 54}}, "explaining_quantities": {"about": "These are for the first supercell, and the charges that came out stable, except those whose energy is only an estimate. Each functional relaxes from the last one's structure, and stops once it's predicted to gain under 8 meV more (16 in r²SCAN, after its first step), so distances may be a few hundredths of an Å off its own minimum, or still the last one's. One k-point can split bonds that should be equal, by as much as 6% for a soft centre in a narrow gap, and so a splitting of that size doesn't show a real distortion. A guest's move off its site may be false too. Orbitals are Kohn–Sham ones at the supercell's one k-point, which misses the band edges, and count from that functional's own valence-band top with no correction for the cell's charge, so they aren't transition levels. The nearest atoms needn't all be bonded.", "host_band_edges_on_r²SCAN's_structure_with_the_mean_potentials_aligned": {"r²SCAN": {"valence_band_top_eV": 0.0, "conduction_band_bottom_eV": 3.9}, "HSE06": {"valence_band_top_eV": -0.68, "conduction_band_bottom_eV": 4.25}}, "host_static_permittivity_in_r²SCAN_principal_values": [17.3, 17.3, 17.3], "r²SCAN": {"moments_and_shares": "within VASP's atomic spheres", "by_charge": {"+6": {"nearest_atoms_Å": {"O": [1.93, 1.93, 1.93, 1.93, 1.93, 1.93]}, "largest_move_of_a_host_atom_Å": 0.68, "the_cell's_moment_μB": 0, "highest_filled_orbital": {"eV": -0.17, "percent_on_the_guest": 0}, "lowest_empty_orbital": {"eV": 2.08, "percent_on_the_guest": 65}}, "+5": {"nearest_atoms_Å": {"O": [1.86, 1.86, 1.92, 1.92, 2.31, 2.32]}, "largest_move_of_a_host_atom_Å": 0.7, "the_cell's_moment_μB": 1, "moment_on_the_guest_μB": 0.72, "highest_filled_orbital": {"eV": 1.08, "percent_on_the_guest": 64}, "lowest_empty_orbital": {"eV": 2.2, "percent_on_the_guest": 65}}, "+4": {"nearest_atoms_Å": {"O": [1.96, 1.96, 1.97, 1.98, 2.34, 2.36]}, "largest_move_of_a_host_atom_Å": 0.49, "the_cell's_moment_μB": 2, "moment_on_the_guest_μB": 1.42, "highest_filled_orbital": {"eV": 1.56, "percent_on_the_guest": 63}, "lowest_empty_orbital": {"eV": 2.94, "percent_on_the_guest": 66}}, "+3": {"nearest_atoms_Å": {"O": [2.15, 2.15, 2.15, 2.15, 2.15, 2.15]}, "largest_move_of_a_host_atom_Å": 0.4, "the_cell's_moment_μB": 3, "moment_on_the_guest_μB": 2.27, "highest_filled_orbital": {"eV": 1.61, "percent_on_the_guest": 73}, "lowest_empty_orbital": {"eV": 3.25, "percent_on_the_guest": 63}}, "+2": {"nearest_atoms_Å": {"O": [2.22, 2.22, 2.23, 2.23, 2.26, 2.26]}, "largest_move_of_a_host_atom_Å": 0.32, "the_cell's_moment_μB": 2, "moment_on_the_guest_μB": 1.56, "highest_filled_orbital": {"eV": 2.41, "percent_on_the_guest": 72}, "lowest_empty_orbital": {"eV": 2.99, "percent_on_the_guest": 69}}, "+1": {"nearest_atoms_Å": {"O": [2.3, 2.31, 2.31, 2.31, 2.31, 2.31]}, "largest_move_of_a_host_atom_Å": 0.23, "the_cell's_moment_μB": 1, "moment_on_the_guest_μB": 0.74, "highest_filled_orbital": {"eV": 2.33, "percent_on_the_guest": 74}, "lowest_empty_orbital": {"eV": 3.46, "percent_on_the_guest": 64}}, "0": {"nearest_atoms_Å": {"O": [2.37, 2.37, 2.37, 2.37, 2.37, 2.37], "La": [2.94, 2.94, 2.94, 2.94, 2.94, 2.94]}, "largest_move_of_a_host_atom_Å": 0.17, "the_cell's_moment_μB": 0, "highest_filled_orbital": {"eV": 2.69, "percent_on_the_guest": 71}, "lowest_empty_orbital": {"eV": 4.08, "percent_on_the_guest": 1}}}}, "HSE06": {"moments_and_shares": "Hirshfeld's and Voronoi's, in our DFT code", "by_charge": {"+6": {"nearest_atoms_Å": {"O": [1.91, 1.91, 1.91, 1.91, 1.91, 1.91]}, "largest_move_of_a_host_atom_Å": 0.7, "the_cell's_moment_μB": 0, "highest_filled_orbital": {"eV": -0.17, "percent_on_the_guest": 0}, "lowest_empty_orbital": {"eV": 3.22, "percent_on_the_guest": 49}}, "+5": {"nearest_atoms_Å": {"O": [1.84, 1.85, 1.9, 1.9]}, "largest_move_of_a_host_atom_Å": 0.72, "the_cell's_moment_μB": 1, "moment_on_the_guest_μB": 0.69, "highest_filled_orbital": {"eV": 1.09, "percent_on_the_guest": 51}, "lowest_empty_orbital": {"eV": 3.48, "percent_on_the_guest": 49}}, "+4": {"nearest_atoms_Å": {"O": [1.95, 1.95, 1.96, 1.96, 2.33, 2.35]}, "largest_move_of_a_host_atom_Å": 0.51, "the_cell's_moment_μB": 2, "moment_on_the_guest_μB": 1.35, "highest_filled_orbital": {"eV": 1.67, "percent_on_the_guest": 49}, "lowest_empty_orbital": {"eV": 4.15, "percent_on_the_guest": 48}}, "+3": {"nearest_atoms_Å": {"O": [2.15, 2.15, 2.15, 2.15, 2.15, 2.15]}, "largest_move_of_a_host_atom_Å": 0.41, "the_cell's_moment_μB": 3, "moment_on_the_guest_μB": 2.18, "highest_filled_orbital": {"eV": 1.63, "percent_on_the_guest": 60}, "lowest_empty_orbital": {"eV": 4.39, "percent_on_the_guest": 41}}, "+2": {"nearest_atoms_Å": {"O": [2.21, 2.21, 2.22, 2.22, 2.24, 2.24]}, "largest_move_of_a_host_atom_Å": 0.33, "the_cell's_moment_μB": 2, "moment_on_the_guest_μB": 1.5, "highest_filled_orbital": {"eV": 2.7, "percent_on_the_guest": 58}, "lowest_empty_orbital": {"eV": 4.3, "percent_on_the_guest": 46}}, "+1": {"nearest_atoms_Å": {"O": [2.3, 2.3, 2.3, 2.3, 2.3, 2.3]}, "largest_move_of_a_host_atom_Å": 0.23, "the_cell's_moment_μB": 1, "moment_on_the_guest_μB": 0.73, "highest_filled_orbital": {"eV": 2.66, "percent_on_the_guest": 61}, "lowest_empty_orbital": {"eV": 4.75, "percent_on_the_guest": 42}}, "0": {"nearest_atoms_Å": {"O": [2.36, 2.36, 2.36, 2.36, 2.36, 2.36], "La": [2.93, 2.93, 2.93, 2.93, 2.93, 2.93]}, "largest_move_of_a_host_atom_Å": 0.17, "the_cell's_moment_μB": 0, "highest_filled_orbital": {"eV": 3.15, "percent_on_the_guest": 57}, "lowest_empty_orbital": {"eV": 5.15, "percent_on_the_guest": 0}}}}, "DD-RSH-CAM": {"moments_and_shares": "Hirshfeld's and Voronoi's, in our DFT code", "by_charge": {"+6": {"nearest_atoms_Å": {"O": [1.89, 1.89, 1.89, 1.89, 1.89, 1.89]}, "largest_move_of_a_host_atom_Å": 0.72, "the_cell's_moment_μB": 0, "highest_filled_orbital": {"eV": -0.18, "percent_on_the_guest": 0}, "lowest_empty_orbital": {"eV": 4.74, "percent_on_the_guest": 49}}, "+5": {"nearest_atoms_Å": {"O": [1.83, 1.83, 1.89, 1.89, 2.28, 2.28]}, "largest_move_of_a_host_atom_Å": 0.77, "the_cell's_moment_μB": 1, "moment_on_the_guest_μB": 0.73, "highest_filled_orbital": {"eV": 1.0, "percent_on_the_guest": 51}, "lowest_empty_orbital": {"eV": 5.04, "percent_on_the_guest": 48}}, "+4": {"nearest_atoms_Å": {"O": [1.93, 1.93, 1.95, 1.95, 2.31, 2.32]}, "largest_move_of_a_host_atom_Å": 0.54, "the_cell's_moment_μB": 2, "moment_on_the_guest_μB": 1.42, "highest_filled_orbital": {"eV": 1.67, "percent_on_the_guest": 50}, "lowest_empty_orbital": {"eV": 5.79, "percent_on_the_guest": 43}}, "+3": {"nearest_atoms_Å": {"O": [2.13, 2.13, 2.13, 2.13, 2.13, 2.13]}, "largest_move_of_a_host_atom_Å": 0.42, "the_cell's_moment_μB": 3, "moment_on_the_guest_μB": 2.27, "highest_filled_orbital": {"eV": 1.64, "percent_on_the_guest": 60}, "lowest_empty_orbital": {"eV": 6.02, "percent_on_the_guest": 30}}, "+2": {"nearest_atoms_Å": {"O": [2.2, 2.2, 2.22, 2.22, 2.24, 2.24]}, "largest_move_of_a_host_atom_Å": 0.34, "the_cell's_moment_μB": 2, "moment_on_the_guest_μB": 1.56, "highest_filled_orbital": {"eV": 3.09, "percent_on_the_guest": 60}, "lowest_empty_orbital": {"eV": 5.9, "percent_on_the_guest": 38}}, "+1": {"nearest_atoms_Å": {"O": [2.3, 2.3, 2.3, 2.3, 2.3, 2.3]}, "largest_move_of_a_host_atom_Å": 0.23, "the_cell's_moment_μB": 1, "moment_on_the_guest_μB": 0.76, "highest_filled_orbital": {"eV": 3.01, "percent_on_the_guest": 63}, "lowest_empty_orbital": {"eV": 6.27, "percent_on_the_guest": 33}}, "0": {"nearest_atoms_Å": {"O": [2.37, 2.37, 2.37, 2.37, 2.37, 2.37], "La": [2.92, 2.92, 2.92, 2.93, 2.93, 2.93]}, "largest_move_of_a_host_atom_Å": 0.16, "the_cell's_moment_μB": 0, "highest_filled_orbital": {"eV": 3.64, "percent_on_the_guest": 58}, "lowest_empty_orbital": {"eV": 6.45, "percent_on_the_guest": 0}}}}}, "structure": {"host": {"relaxed_in": "r²SCAN", "relaxed_by": "our DFT code", "cell": {"a": 11.379}, "sites": [["La", "8a", 0, 0, 0], ["La", "24d", 0.2789, 0, 0.25], ["O", "48e", 0.102, 0.1393, 0.6285]], "starting_structure": "a calculated one from the Materials Project"}, "defect_in_r²SCAN": {"supercell_vectors_Å": [[0.0, 0.0, -11.379], [0.0, 11.379, 0.0], [11.379, 0.0, 0.0]], "the_16_nearest_atoms_from_the_guest_by_charge_Å": {"+6": [["O", -1.3, -0.72, -1.23], ["O", 0.72, 1.23, -1.3], ["O", 1.3, 0.72, 1.23], ["O", -1.23, 1.3, 0.72], ["O", 1.23, -1.3, -0.72], ["O", -0.72, -1.23, 1.3], ["La", 0.04, -0.2, -3.21], ["La", -0.2, -3.22, -0.04], ["La", 0.2, 3.22, 0.04], ["La", -0.04, 0.2, 3.22], ["La", 3.22, 0.04, -0.21], ["La", -3.22, -0.03, 0.2], ["O", 4.12, -1.24, 1.43], ["O", 1.43, -4.12, 1.24], ["O", 1.23, -1.43, 4.12], ["O", -1.44, 4.12, -1.24]], "+5": [["O", 1.23, -0.53, -1.29], ["O", -1.23, -0.54, 1.28], ["O", 1.03, 1.29, 0.98], ["O", -1.03, 1.29, -0.98], ["O", 1.32, -1.41, 1.27], ["O", -1.32, -1.41, -1.28], ["La", 0.0, -2.93, 0.0], ["La", 0.32, 0.01, 3.18], ["La", -0.32, 0.01, -3.18], ["La", 3.21, -0.06, 0.15], ["La", -3.22, -0.05, -0.14], ["La", 0.0, 3.39, 0.0], ["O", -4.02, 1.55, 1.38], ["O", 4.02, 1.55, -1.37], ["O", -1.41, 1.15, 4.18], ["O", 1.41, 1.15, -4.18]], "+4": [["O", 1.27, -0.68, -1.33], ["O", -1.27, -0.67, 1.34], ["O", -1.03, 1.37, -0.97], ["O", 1.04, 1.37, 0.98], ["O", -1.36, -1.38, -1.3], ["O", 1.37, -1.4, 1.31], ["La", 0.01, -2.87, 0.0], ["La", -0.31, 0.08, -3.11], ["La", 0.32, 0.08, 3.11], ["La", 3.14, 0.03, 0.12], ["La", -3.14, 0.02, -0.12], ["La", 0.01, 3.43, 0.0], ["O", -4.02, 1.63, 1.4], ["O", -1.34, -4.17, 1.24], ["O", 1.35, -4.17, -1.24], ["O", 4.03, 1.63, -1.4]], "+3": [["O", 1.29, -1.41, -0.97], ["O", -1.41, -0.98, -1.29], ["O", -1.29, 1.41, 0.98], ["O", 0.98, 1.3, -1.41], ["O", -0.98, -1.29, 1.41], ["O", 1.41, 0.98, 1.29], ["La", 3.07, 0.03, -0.27], ["La", -3.07, -0.03, 0.27], ["La", 0.03, -0.27, -3.07], ["La", -0.03, 0.27, 3.07], ["La", 0.27, 3.07, 0.03], ["La", -0.27, -3.07, -0.03], ["O", -1.25, 1.42, -4.07], ["O", 1.25, -1.42, 4.07], ["O", 4.07, -1.25, 1.42], ["O", 1.41, -4.07, 1.25]], "+2": [["O", -1.46, -1.05, -1.3], ["O", 1.46, 1.05, 1.3], ["O", -1.33, 1.44, 1.07], ["O", 1.33, -1.44, -1.07], ["O", 1.09, 1.32, -1.47], ["O", -1.09, -1.32, 1.47], ["La", -0.28, -2.99, -0.02], ["La", 0.28, 2.99, 0.02], ["La", 0.05, -0.27, -3.01], ["La", -0.05, 0.27, 3.01], ["La", 3.05, 0.04, -0.28], ["La", -3.06, -0.04, 0.28], ["O", -1.24, 1.42, -4.06], ["O", 1.24, -1.42, 4.06], ["O", 1.42, -4.06, 1.26], ["O", 4.06, -1.25, 1.42]], "+1": [["O", -1.49, -1.14, -1.33], ["O", 1.49, 1.14, 1.33], ["O", 1.14, 1.33, -1.49], ["O", -1.14, -1.33, 1.49], ["O", -1.33, 1.49, 1.14], ["O", 1.33, -1.49, -1.14], ["La", 2.97, 0.03, -0.28], ["La", -2.97, -0.03, 0.28], ["La", 0.28, 2.97, 0.03], ["La", -0.03, 0.28, 2.97], ["La", -0.28, -2.97, -0.03], ["La", 0.03, -0.28, -2.97], ["O", -4.05, 1.27, -1.42], ["O", -1.42, 4.05, -1.27], ["O", 1.42, -4.05, 1.27], ["O", -1.27, 1.42, -4.05]], "0": [["O", -1.53, -1.22, -1.33], ["O", -1.33, 1.53, 1.22], ["O", 1.33, -1.53, -1.22], ["O", 1.23, 1.33, -1.53], ["O", 1.53, 1.22, 1.33], ["O", -1.22, -1.33, 1.53], ["La", 0.01, -0.28, -2.92], ["La", 0.27, 2.93, 0.0], ["La", -2.93, 0.0, 0.27], ["La", -0.27, -2.93, 0.0], ["La", 0.0, 0.27, 2.93], ["La", 2.93, 0.0, -0.27], ["O", -1.27, 1.42, -4.05], ["O", -1.42, 4.05, -1.27], ["O", -4.06, 1.27, -1.42], ["O", 1.43, -4.06, 1.28]]}}}, "notes": {"on all the methods": ["Charges from +6 to 0 were calculated, in a supercell of 80 atoms whose images lie 11.4 Å apart. There, at one mean-value k-point, away from Γ, VASP relaxed 117 defect structures with PBEsol, and then, with r²SCAN, the best at each charge that the defect held. A relaxation stops, often at its first step in the second functional, once it is predicted to gain under 4 meV more in the first or 8 meV in the second (16 after its first step), and that gain is counted. One that runs out of steps may have up to 50 meV left. The size correction (after Kumagai and Oba) uses a static permittivity of 17.3. Of the structures in PBEsol, 84 began from random places, at charges of +6, +5, +4, +3, +2, +1 and 0. Where PBEsol left other forms near the best there, the lowest few were relaxed in r²SCAN too. That stage found no clearly lower state that is counted. Since the first supercell's size can decide between close structures, two more of them, at charges of +5 and +4, were relaxed in r²SCAN in a larger one too. For the charge +5 such a structure lies 0.12 eV (2% of HSE06's gap) below the earlier choice there, and 0.02 eV above it in the first supercell. It takes that one's place in both cells. For the charge +4 such a structure lies 0.11 eV (2% of HSE06's gap) below the earlier choice there, and 0.03 eV below it in the first supercell. It takes that one's place in both cells. A structure that was replaced didn't go on to the hybrids, in which it could be the lower.", "Only its likeliest places and some random ones were calculated, so a lower one may have been missed.", "A guest that takes a host atom's site, and leaves that atom between the others, can count as this defect too, but the search often misses such forms. The values aren't compared with those of the two as separate defects, which may cost less.", "Only the nearest neighbours are listed, so longer bonds may be left out.", "Every value leaves out spin–orbit coupling, which in r²SCAN hardly changes the host's gap.", "The host was relaxed with its symmetry kept. On a coarser k-mesh that both codes took, VASP's gap with the supercell's PAW files differs from our DFT code's in HSE06 by +0.018 eV (+0.4%), and in DD-RSH-CAM by −0.001 eV (+0.0%).", "DD-RSH-CAM's share of exact exchange comes from the electronic permittivity in r²SCAN, and wasn't made self-consistent. Fitted to the screening in the random-phase approximation on r²SCAN's bands, its inverse range is 1.35 Å⁻¹.", "The search can still miss a lower structure. In 91 settled defects of a random sample, twelve further random starting structures at each charge that they held lowered the least energy at some Fermi level by over 0.1 eV in 11, in r²SCAN's first supercell. The median of those falls was 0.4 eV (17% of the gap), and the largest 1.9 eV. Counting unstable charges too, 27 of 424 states fell by over 0.1 eV. This record's values include no such further random structures.", "To scale any error here, 0.1 eV is 2% of this crystal's gap in HSE06. The tests and other runs of ours that the methods' notes cite mostly used earlier builds of the programs."], "on r²SCAN": ["Aligned by the mean electrostatic potential, HSE06's valence-band top lies 0.67 eV below r²SCAN's, and its conduction-band bottom 0.35 eV above r²SCAN's, whose gap is 3.90 eV with the supercell's settings. Unless it is said below, a deep level stays put while those edges move, so its depth changes by that edge's shift.", "With r²SCAN, VASP also relaxed the states that are stable or nearly so in a larger supercell, of 160 atoms whose images lie 16.1 Å apart, and corrected them likewise. That changed their energies by +0.35 eV at +6, +0.07 eV at +5, +0.05 eV at +4, +0.03 eV at +3, −0.01 eV at +2, −0.03 eV at +1 and −0.02 eV at 0. The results include those changes, while the structures and the relaxation that follows a capture are the first cell's. Any other charge takes the change of the nearest one that was repeated, or of that one's earlier structure where the larger cell chose another. Counting from the valence-band top, and with the structures that the larger cell chose, the first cell alone gave (+6/+5) at 1.53 eV; (+5/+4) at 1.77 eV; (+4/+3) at 2.04 eV; (+3/+2) at 3.12 eV; (+2/+1) at 3.14 eV; (+1/0) at 3.71 eV. A still larger cell might move (+6/+5) by up to as much again, either way.", "At a charge of +4, with two unpaired electrons and 77% of the atoms' spin on one Mo, it has 6 O at 1.96 to 2.36 Å. At a charge of +3, with three unpaired electrons and 86% of the atoms' spin on one Mo, it has 6 O at 2.15 Å. At a charge of +5, with one unpaired electron and 75% of the atoms' spin on one Mo, it has 4 O at 1.86 to 1.92 Å. At a charge of +2, with two unpaired electrons and 88% of the atoms' spin on one Mo, it has 6 O at 2.22 to 2.26 Å. At a charge of +6, it has 6 O at 1.93 Å.", "At a charge of +4 the defect can capture an electron from the conduction-band bottom, which frees 2.90 eV. The atoms then rearrange, by 40.8 amu^½ Å in mass-weighted distance, and give 1.90 eV to phonons, so the emission peaks at 1.00 eV. Of that relaxation, 0.37 eV is the correction for the cell's size, mostly for the ions' polarisation beyond it. The motion and its forces are only those within the cell. An atom moves by 1.5 Å or more, even to the nearest copy of the final structure. Any error in HSE06's gap passes into these energies. So this capture's relaxation probably includes a step from one well to another, which one pair of parabolas doesn't describe, and no phonon energy, Huang–Rhys factor, barrier or width is given. This isn't the light of a transition within Mo's own d or f shells, which wasn't calculated. In our tests of an earlier version of this method in GaN, emission peaks were 0.15 to 0.9 eV too low, or 4 to 26% of its gap.", "Where Mo has a partly filled d or f shell, its levels are less sure, since r²SCAN misplaces such a shell. Much of the conduction-band bottom lies on La, whose 4f levels r²SCAN misplaces, so the defect's levels are less sure than usual. No run was made at a negative charge, since the search stops where PBEsol shows no level of the defect's own for more electrons, so such a state isn't ruled out. At a charge of +6 the correction for the cell's size is 4.3 eV. It takes the charge as a point, and hasn't been tested here at so high a charge, so what rests on that state is less sure than usual.", "With the Fermi level less than 1.91 eV above the valence-band top its energy is below zero, so it would form until it had pushed the Fermi level back.", "The size correction reaches 4.3 eV in the first supercell, so the energy at a charge of +6, +5 and +4 is less sure. The charge +2 is stable by only 0.02 eV, which is within this method's error, so it may not be stable at all. Its structure at a charge of +1 and 0 isn't described here, and may differ by bonds that are broken or made. HSE06 often makes so wide a gap too narrow, by a few tenths of an eV or, in the widest, by over 2 eV, so levels may lie further from one edge or both than is given, and one just inside the true gap may be missed. The edges' error also passes into the formation energies of charged states, and of those with a shallow or localised carrier.", "The chemical potentials rest on energies at 0 K in r²SCAN, by our DFT code, of the elements, the host and any competing phases, each relaxed within its symmetry and searched for lower magnetic states in small cells. Those phases were picked from lists of known and predicted crystals by earlier calculations and learned potentials' estimates, so one may have been missed. Unmeasured cells that seem to be only the host with a little of the guest weren't counted."], "on HSE06": ["Our DFT code then relaxed the perfect cell and seven of the defect's structures in HSE06, on the same lattice. The perfect cell's atoms moved by up to 0.01 Å, which gained 0.01 eV, and the defect's structures were given the same moves beforehand. The valence-band top and the gap of 4.94 eV are HSE06's by our DFT code for the crystal's own cell, whose atoms were relaxed likewise, but on a k-mesh and with its symmetry kept. That widened the gap by 0.02 eV.", "At each structure's end our DFT code searched for a lower electronic state, with the net spin free. The atoms were held in that search, so it can miss a state that is lower only once they have moved. For the states that count it found none more than 0.03 eV lower.", "With r²SCAN, VASP also relaxed the states that are stable or nearly so in a larger supercell, of 160 atoms whose images lie 16.1 Å apart, and corrected them likewise. That changed their energies by +0.35 eV at +6, +0.07 eV at +5, +0.05 eV at +4, +0.03 eV at +3, −0.01 eV at +2, −0.03 eV at +1 and −0.02 eV at 0. HSE06 wasn't run in that cell, and its energies at those charges are given the same changes. A still larger cell might move a level by up to as much again, either way. Any other charge takes the change of the nearest one that was repeated, or of that one's earlier structure where the larger cell chose another.", "As the Fermi level rises through the gap, the defect's charge goes from +6 to +5, then +4, then +3, then +2, then +1, then 0. (+6/+5) lies 1.13 eV above the valence-band top and 3.82 eV below the conduction-band bottom. (+5/+4) lies 1.80 eV above the valence-band top and 3.14 eV below the conduction-band bottom. (+4/+3) lies 2.01 eV above the valence-band top and 2.94 eV below the conduction-band bottom. (+3/+2) lies 3.15 eV above the valence-band top and 1.79 eV below the conduction-band bottom. (+2/+1) lies 3.24 eV above the valence-band top and 1.70 eV below the conduction-band bottom. (+1/0) lies 3.90 eV above the valence-band top and 1.04 eV below the conduction-band bottom. No negative state was found to be stable in the gap.", "Counting from the valence-band top, the study from r²SCAN's energies, in HSE06's gap of 4.92 eV on r²SCAN's structure, has (+6/+5) at 1.25 eV; (+5/+4) at 1.75 eV; (+4/+3) at 2.03 eV; (+3/+2) at 3.07 eV; (+2/+1) at 3.12 eV; (+1/0) at 3.72 eV.", "At a charge of +4, with two unpaired electrons and 68% of the atoms' spin on one Mo, it has 6 O at 1.95 to 2.35 Å. At a charge of +5, with one unpaired electron and 69% of the atoms' spin on one Mo, it has 4 O at 1.84 to 1.90 Å, and 2 O atoms have moved 0.7 Å towards it. At a charge of +3, with three unpaired electrons and 73% of the atoms' spin on one Mo, it has 6 O at 2.15 Å. At a charge of +6, it has 6 O at 1.91 Å. At a charge of +2, with two unpaired electrons and 75% of the atoms' spin on one Mo, it has 6 O at 2.21 to 2.24 Å.", "The defect's own relaxation in HSE06 gained 0.06 eV at +6, 0.06 eV at +5, 0.04 eV at +4, 0.02 eV at +3, 0.03 eV at +2, 0.03 eV at +1 and 0.02 eV at 0.", "At a charge of +4 the defect can capture an electron from the conduction-band bottom, which frees 2.94 eV. The atoms then rearrange, by 40.6 amu^½ Å in mass-weighted distance, and give 2.11 eV to phonons, so the emission peaks at 0.83 eV. Of that relaxation, 0.38 eV is the correction for the cell's size, mostly for the ions' polarisation beyond it. The motion and its forces are only those within the cell. An atom moves by 1.5 Å or more, even to the nearest copy of the final structure. Any error in HSE06's gap passes into these energies. So this capture's relaxation probably includes a step from one well to another, which one pair of parabolas doesn't describe, and no phonon energy, Huang–Rhys factor, barrier or width is given. This isn't the light of a transition within Mo's own d or f shells, which wasn't calculated. By these energies so much of what the capture frees goes to phonons that it would hardly give light, so its peak is only for information. This hybrid's light, as it's calculated here, wasn't checked against measurement.", "Where Mo has a partly filled d or f shell, its levels are less sure, since its starting structures and spins come from semilocal functionals, and a hybrid too can misplace such a shell. Much of the conduction-band bottom lies on La, whose 4f levels r²SCAN misplaces, so the defect's levels are less sure than usual. No run was made at a negative charge, since the search stops where PBEsol shows no level of the defect's own for more electrons, so such a state isn't ruled out. At a charge of +6 the correction for the cell's size is 3.3 eV. It takes the charge as a point, and hasn't been tested here at so high a charge, so what rests on that state is less sure than usual.", "The charges +4 and +2 are stable by 0.10 eV at most, which is within this method's error, so they may not all be stable. HSE06 often makes so wide a gap too narrow, by a few tenths of an eV or, in the widest, by over 2 eV, so levels may lie further from one edge or both than is given, and one just inside the true gap may be missed."], "on DD-RSH-CAM": ["Our DFT code then relaxed the perfect cell and seven of the defect's structures in DD-RSH-CAM, on the same lattice. The perfect cell's atoms moved by up to 0.01 Å, which gained 0.02 eV, and the defect's structures were given the same moves beforehand. The valence-band top and the gap of 6.22 eV are DD-RSH-CAM's by our DFT code for the crystal's own cell, whose atoms were relaxed likewise, but on a k-mesh and with its symmetry kept. That widened the gap by 0.03 eV. DD-RSH-CAM's share of exact exchange falls from 100% at short range to 25% at long range, which is the inverse of the crystal's electronic permittivity, and is half way between at 0.4 Å.", "At each structure's end our DFT code searched for a lower electronic state, with the net spin free. The atoms were held in that search, so it can miss a state that is lower only once they have moved. For the states that count it found none more than 0.03 eV lower.", "With r²SCAN, VASP also relaxed the states that are stable or nearly so in a larger supercell, of 160 atoms whose images lie 16.1 Å apart, and corrected them likewise. That changed their energies by +0.35 eV at +6, +0.07 eV at +5, +0.05 eV at +4, +0.03 eV at +3, −0.01 eV at +2, −0.03 eV at +1 and −0.02 eV at 0. DD-RSH-CAM wasn't run in that cell, and its energies at those charges are given the same changes. A still larger cell might move a level by up to as much again, either way. Any other charge takes the change of the nearest one that was repeated, or of that one's earlier structure where the larger cell chose another.", "As the Fermi level rises through the gap, the defect's charge goes from +6 to +5, then +4, then +3, then +2, then +1, then 0. (+6/+5) lies 1.88 eV above the valence-band top and 4.34 eV below the conduction-band bottom. (+5/+4) lies 2.58 eV above the valence-band top and 3.64 eV below the conduction-band bottom. (+4/+3) lies 2.76 eV above the valence-band top and 3.46 eV below the conduction-band bottom. (+3/+2) lies 4.28 eV above the valence-band top and 1.93 eV below the conduction-band bottom. (+2/+1) lies 4.33 eV above the valence-band top and 1.89 eV below the conduction-band bottom. (+1/0) lies 4.98 eV above the valence-band top and 1.24 eV below the conduction-band bottom. No negative state was found to be stable in the gap.", "Counting from the valence-band top, the study from r²SCAN's energies, in HSE06's gap of 4.9 eV, has (+6/+5) at 1.25 eV; (+5/+4) at 1.75 eV; (+4/+3) at 2.03 eV; (+3/+2) at 3.07 eV; (+2/+1) at 3.12 eV; (+1/0) at 3.72 eV. That puts (+6/+5) 3.68 eV, (+5/+4) 3.18 eV, (+4/+3) 2.90 eV, (+3/+2) 1.85 eV, (+2/+1) 1.81 eV and (+1/0) 1.21 eV below HSE06's conduction-band bottom.", "At a charge of +4, with two unpaired electrons and 71% of the atoms' spin on one Mo, it has 6 O at 1.93 to 2.32 Å. At a charge of +5, with one unpaired electron and 72% of the atoms' spin on one Mo, it has 4 O at 1.83 to 1.89 Å, and 2 O atoms have moved 0.8 Å towards it. At a charge of +3, with three unpaired electrons and 75% of the atoms' spin on one Mo, it has 6 O at 2.13 Å. At a charge of +6, it has 6 O at 1.89 Å, and 6 O atoms have moved 0.7 Å towards it. At a charge of +2, with two unpaired electrons and 78% of the atoms' spin on one Mo, it has 6 O at 2.20 to 2.24 Å.", "The defect's own relaxation in DD-RSH-CAM gained 0.22 eV at +6, 0.18 eV at +5, 0.12 eV at +4, 0.05 eV at +3, 0.05 eV at +2, 0.04 eV at +1 and 0.03 eV at 0.", "At a charge of +4 the defect can capture an electron from the conduction-band bottom, which frees 3.46 eV. The atoms then rearrange, by 40.6 amu^½ Å in mass-weighted distance, and give 2.35 eV to phonons, so the emission peaks at 1.11 eV. Of that relaxation, 0.41 eV is the correction for the cell's size, mostly for the ions' polarisation beyond it. The motion and its forces are only those within the cell. An atom moves by 1.5 Å or more, even to the nearest copy of the final structure. Any error in DD-RSH-CAM's gap passes into these energies. So this capture's relaxation probably includes a step from one well to another, which one pair of parabolas doesn't describe, and no phonon energy, Huang–Rhys factor, barrier or width is given. This isn't the light of a transition within Mo's own d or f shells, which wasn't calculated. This hybrid's light, as it's calculated here, wasn't checked against measurement.", "Where Mo has a partly filled d or f shell, its levels are less sure, since its starting structures and spins come from semilocal functionals, and a hybrid too can misplace such a shell. Much of the conduction-band bottom lies on La, whose 4f levels r²SCAN misplaces, so the defect's levels are less sure than usual. No run was made at a negative charge, since the search stops where PBEsol shows no level of the defect's own for more electrons, so such a state isn't ruled out. At a charge of +6 the correction for the cell's size is 3.4 eV. It takes the charge as a point, and hasn't been tested here at so high a charge, so what rests on that state is less sure than usual.", "The charges +4 and +2 are stable by 0.09 eV at most, which is within this method's error, so they may not all be stable. In our tests on oxides of Zn, Cd or main-group metals, DD-RSH-CAM's gap was usually wider than the measured one, in nine of them by 0.7 eV on average. So this gap may be too wide, and levels may lie nearer one edge or both than is given."]}, "run_times": ["HSE06 single point, with a search for lower states, in our DFT code (80 atoms): 20 s on one H100.", "HSE06 relaxation, with a search for lower states, in our DFT code (80 atoms): 20 s on one H100.", "HSE06 band edges of the host in our DFT code (40 atoms): 65 s on 16 vCPUs (Intel Xeon).", "HSE06 relaxation of the host's own cell in our DFT code (40 atoms): 213 s on 8 vCPUs (Intel Xeon).", "HSE06 band edges of the host in our DFT code (40 atoms): 107 s on 8 vCPUs (AMD EPYC).", "HSE06 relaxation, with a search for lower states, in our DFT code, 8 runs (81 atoms): 1,053 to 5,639 s each on 8 vCPUs (Intel Xeon).", "DD-RSH-CAM single point, with a search for lower states, in our DFT code, 2 runs (80 to 81 atoms): 868 to 1,974 s each on 8 vCPUs (AMD EPYC).", "DD-RSH-CAM relaxation, with a search for lower states, in our DFT code, 9 runs (80 to 81 atoms): 792 to 21,049 s each on 8 vCPUs (AMD EPYC, Intel Xeon).", "DD-RSH-CAM band edges of the host in our DFT code (40 atoms): 56 s on 16 vCPUs (AMD EPYC).", "DD-RSH-CAM relaxation of the host's own cell in our DFT code (40 atoms): 200 s on 8 vCPUs (AMD EPYC).", "DD-RSH-CAM band edges of the host in our DFT code (40 atoms): 292 s on 8 vCPUs (Intel Xeon).", "HSE06 single point, with a search for lower states, in our DFT code (81 atoms): 1,175 s on 8 vCPUs (Intel Xeon).", "HSE06 single point of a reference in our DFT code (1 atoms): 21 s on 8 vCPUs (AMD EPYC).", "r²SCAN single point, with a search for lower states, in our DFT code, 8 runs (80 to 81 atoms): 114 to 1,012 s each on 8 vCPUs (AMD EPYC, Intel Xeon).", "r²SCAN single point of a reference in our DFT code (1 atoms): 4 s on 8 vCPUs (AMD EPYC).", "G₀W₀ of the host in our DFT code (40 atoms): 53 s on 16 vCPUs (AMD EPYC).", "G₀W₀ of a doped supercell in our DFT code, 2 runs (81 atoms): 111 to 803 s each on 16 vCPUs (AMD EPYC, Intel Xeon)."]}